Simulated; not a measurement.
{"formula": "CsTaTeO6", "space_group": "P312", "property": "band gap", "method": {"name": "HSE06, without phonons or spin–orbit coupling, but for the values that name the coupling", "program": "dft", "known_error": "In our tests on 25 oxides of early transition metals to which it gave 2 to 4 eV, HSE06 missed the measured gap, mostly an edge of absorption, by 0.4 eV on average, and was usually too wide."}, "notes": ["The change that spin–orbit coupling makes to the gap is from HSE06 made self-consistent with it."], "structure": {"cell": {"a": 5.317, "c": 6.726}, "sites": [["Cs", "1a", 0, 0, 0], ["Ta", "1d", "1/3", "2/3", 0.5], ["Te", "1f", "2/3", "1/3", 0.5], ["O", "6l", 0.4003, 0.0086, 0.6634]], "relaxed_in": "r²SCAN", "starting_structure": "a calculated one from the Alexandria database"}, "values": {"band_gap_eV": 3.85, "gap_type": "direct", "valence_top_at": "Γ", "conduction_bottom_at": "Γ", "least_direct_gap_eV": 3.85, "band_gap_with_spin_orbit_eV": 3.84, "least_direct_gap_with_spin_orbit_eV": 3.84}, "ground_state": {"method": "r²SCAN", "program": "dft", "energy_above_hull_meV_per_atom": 106, "band_gap_eV": 2.79, "band_gap_with_spin_orbit_eV": 2.78, "magnetic_order": "none"}, "notes_on_the_results": {"notes": ["The remaining notes are on the crystal's structure and ground state.", "The crystal lies 106 meV per atom above another structure of this formula, one from our own calculations in space group Imma."]}, "run_times": {"this_property": ["HSE06 single point with band energies (9 atoms, 81 k-points, bands at 4 k-points): 14 s on 16 vCPUs (AMD EPYC).", "HSE06 single point (9 atoms, 24 k-points): 5 s on 16 vCPUs (AMD EPYC).", "HSE06+SOC single point (9 atoms, 24 k-points): 58 s on 16 vCPUs (Intel Xeon).", "Together these used 21 vCPU-minutes."]}}